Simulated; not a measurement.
{"formula": "ScAsS3", "space_group": "Pnma", "property": "surface energy and band edges", "of": {"face": "(1 0 1)", "termination": "As, with S at 0.52 Å and S at 1.67 Å beneath it as cut"}, "method": {"name": "r²SCAN+rVV10 on a slab, with HSE06 for the band edges that are marked so", "program": "dft", "known_error": "In our tests on ten faces, ionisation energies were on average 0.4 eV off in HSE06 and 0.8 in r²SCAN, and up to 1.1 and 1.7 too low (MgO), and seven faces' affinities 0.3 and 0.4 eV off on average, and up to 0.9 and 1.2; the surface energy is untested."}, "notes": ["The band edges are the crystal's own, and leave out the face's states in the gap.", "Layers, chains or molecules can stay where the learned potential left them, with forces under the limit, so the outer atoms' moves are unsure.", "The cut isn't flat, but goes round some atoms.", "The cut breaks no bond between nearest neighbours.", "The slab is bare and stoichiometric. A learned potential (PET-OMat) chose its cut and starting positions, from which r²SCAN+rVV10 relaxed it, with its middle held. A reconstruction may have been missed."], "caution": "The crystal's structure or ground state is in some doubt; see the notes after the results.", "values": {"surface_energy_J_per_m2": 0.3, "ionisation_energy_eV": 5.29, "electron_affinity_eV": 4.25, "ionisation_energy_hse06_eV": 5.55, "electron_affinity_hse06_eV": 3.96, "gap_at_face_eV": 0.64, "empty_surface_states_below_conduction_bottom_eV": 0.39, "tensile_surface_stress_averaged_over_directions_N_per_m": 0.1, "outer_atoms_move_out_from_slab_middle_A": {"As": -0.24}}, "structure": {"cell": {"a": 9.532, "b": 3.614, "c": 12.889}, "sites": [["Sc", "4c", 0.1503, 0.25, 0.0364], ["As", "4c", 0.0607, 0.25, 0.639], ["S", "4c", 0.1624, 0.25, 0.478], ["S", "4c", 0.304, 0.25, 0.2062], ["S", "4c", 0.4926, 0.25, 0.6183]], "relaxed_in": "r²SCAN+rVV10", "starting_structure": "a calculated one from the Alexandria database", "slab": {"atoms": 60, "thickness_A": 23.0, "surface_cell": {"a": 3.61, "b": 16.03, "gamma": 90.0}}}, "ground_state": {"method": "r²SCAN+rVV10", "program": "dft", "energy_above_hull_meV_per_atom": 48, "magnetic_order": "none"}, "notes_on_the_results": {"notes": ["The remaining notes are on the crystal's structure and ground state.", "At its size, the gap in r²SCAN+rVV10 is typically 20 to 40% too narrow, by our tests, and can be under half the real one."]}, "run_times": {"this_property": ["The learned potential PET-OMat, first guess at the structure, which DFT may not use (20 atoms): 13 s on 4 vCPUs (AMD EPYC).", "The learned potential PET-OMat, screening and relaxations of candidate slabs, 3 runs (at most 128 atoms): from 81 s (1 face) to 5.6 min (14 faces) on 16 vCPUs, summing to 8.8 min.", "r²SCAN+rVV10 relaxation in a fixed cell, 6 runs (cell with vacuum): from 18 s (20 atoms, 10 k-points, 7 steps) to 2.1 min (100 atoms, 7 k-points, 7 steps) on 16 vCPUs (AMD EPYC), summing to 5.3 min.", "r²SCAN+rVV10 single point, 3 runs (20 atoms): from 18 s (8 k-points, cell with vacuum) to 36 s (18 k-points, cell with vacuum) on 4 vCPUs (AMD EPYC), summing to 75 s.", "r²SCAN+rVV10 single point, 9 runs: from 8 s (20 atoms, 72 k-points) to 73 s (100 atoms, 8 k-points, cell with vacuum) on 16 vCPUs (AMD EPYC), summing to 4.1 min.", "r²SCAN+rVV10 single point with band energies, 3 runs (cell with vacuum): from 35 s (40 atoms, 18 k-points, bands at 21 k-points) to 2.5 min (100 atoms, 8 k-points, bands at 15 k-points) on 16 vCPUs (AMD EPYC), summing to 4.3 min.", "r²SCAN+rVV10 single point with band energies, 2 runs (20 atoms, bands at 1 k-point): 13 s (24 k-points) and 17 s (48 k-points) on 4 vCPUs (AMD EPYC).", "HSE06 single point with band energies (20 atoms, 48 k-points, bands at 2 k-points): 25 s on 32 vCPUs (AMD EPYC).", "HSE06 single point, 3 runs (cell with vacuum): from 33 s (20 atoms, 8 k-points) to 3.8 min (60 atoms, 5 k-points) on 16 vCPUs (AMD EPYC), summing to 5.6 min.", "Together these used 7.9 vCPU-hours.", "These runs were for 3 cuts of its faces together."]}}